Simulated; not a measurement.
{"film": "amorphous Ga–Zn oxide (Ga:Zn = 5:1)", "defect": "one added H", "method": "Plane-wave PAW DFT in VASP 6.6.1, with the potentials In_d, Ga_d_GW, Zn, O and H, at 450 eV, in a periodic amorphous cell of about 72 metal atoms, made self-consistent at the one k-point (¼, ¼, ¼). Each run begins with a rough one in PBEsol, which in a charged cell gives a BRMIX warning, as it starts from neutral atoms. Every run is a single point at a structure that r²SCAN relaxed in our DFT code, in a cell that a learned potential had quenched. A defect's structure is a minimum from a search about one site. It needn't be the lowest there, nor its charge the stable one. The cell has one defect for about 100 O, and a uniform background cancels any charge. Its O are matched to the perfect film's by the least movement, which also names any vacant site, and a distance from the defect is from the nearest of that site and its H. r²SCAN and LAK are meta-GGAs, and HSE06 is a screened hybrid. A shift is a core electron's binding energy, as XPS sees it, less its element's mean in the perfect cell. An initial-state shift has no hole, and is that of the depth of r²SCAN's 1s level, for the metals too. A shift with the hole comes from the cost in total energy of taking an electron from one atom's O 1s, In 3d, Ga 2p or Zn 2p shell and out of the cell, while the valence electrons relax, without spin, and the atoms and the other core electrons are held. That cost less the 1s level's depth is set against its mean over eight O, or two atoms of that metal, drawn at random from the perfect cell, and the difference is added to the initial-state shift. A defect's cell is aligned with the perfect one on the levels of the half of the atoms that lie furthest from the defect. The atoms described are any hydroxyl's O, the nearest metal to any H on metal and, where electrons are trapped, the nearby metal or pair of metals whose spheres gain most s electrons in r²SCAN. Beside an H, those must also match the metals that hold the electrons in our DFT code. If that leaves no O or no metal, the most changed one is added, which is that within 4 Å whose 1s level the defect moves most, up or down. In, Ga and Zn count as bonded to O within 2.65, 2.35 and 2.5 Å, and to H within 2.45, 2.2 and 2.25, and H to O within 1.3.", "film's_making": "The film is modelled by 8 cubic, periodic and stoichiometric cells of 174 atoms, with no surface and no hydrogen of their own. A learned potential cooled each from a melt, at 10 K/ps from 1,900 to 700 K, at no pressure. r²SCAN relaxed the cells to zero pressure, though a cube keeps a shear stress of about 1 GPa, and aged them: it put a vacancy (neutral, and +2) or a proton at each O, or a hydride beside each metal atom, relaxed, undid that and relaxed again, and kept any form that was over 0.04 eV lower with no O–O or metal–metal bond. A wider search can still find lower ones. A sputtered or ALD film isn't made so, and its structure may differ.", "known_errors": "An initial-state shift can have the wrong sign beside a defect: in our first 450 or so defects, r²SCAN's hole added 0.4 to 1.0 eV at a hydroxyl, and took 0.3 to 1.0 eV from a metal with trapped electrons, 0.2 ± 0.1 from a hydride's metal and 0.1 ± 0.2 from an O beside a vacancy. Beside a charged defect that was alone, with no free carriers, the shifts would be roughly 0.2 eV higher for each positive charge and lower for each negative one, which can be 100% of them, and that isn't added. The few drawn atoms leave the zero of the shifts with a hole unsure by about 0.04 eV, or 8% of a shift of 0.5 eV. In five defects' cells, a cutoff of 600 eV or four k-points moved r²SCAN's shifts by at most 0.01 eV, or 2% of their mean size. Between gases, such shifts were within about 5% of those of PySCF with all electrons, though each metal had only two or three gases. No larger cell was tried, and no second code has repeated a film.", "lab_check": "Against hydroxyls' measured O 1s shifts in eight crystalline hydroxides and oxyhydroxides, r²SCAN's were 14% (0.16 eV) off on average, mostly too small, which passes our bar of 25%. LAK's and HSE06's were 12% off. In amorphous InGaZnO₄, ZnGa₂O₄ and ZnAl₂O₄, seven separations of O 1s from a metal's line, less the same in that metal's own oxide, were 92% (0.23 eV) off in r²SCAN, which misses that bar, though the sources themselves scatter by 0.1 to 0.3 eV. The shifts of metal–metal bonds in GaSe and InSe had the right sign and were 33% too small, but are too few for a test. No shift at a vacancy or a hydride was checked.", "series": "XPS shifts: added H atoms in amorphous Ga–Zn oxide (Ga:Zn = 5:1)", "cell": {"name": "cell 5, site 72", "atoms_with_no_defect": "Ga60 Zn12 O102", "side_Å": 12.83, "film's_density_g/cm³": 5.2}, "charge": "−1", "hydrogen_is": "H on metal", "atoms_within_4_Å_of_the_defect_or_described_below,_by_their_numbers_in_this_cell,_xyz_in_Å": "H 174: 0.00 0.00 0.00; Ga 19: -0.89 -1.14 0.53; O 91: -0.14 -0.72 -2.45; O 137: 0.08 -1.80 2.03; Ga 17: 1.67 -1.00 -1.91; O 78: -2.57 -0.49 1.01; Ga 49: -0.87 1.02 -2.49; O 77: 2.58 0.29 -1.13; O 160: 1.25 -2.46 -0.83; O 92: -2.21 1.50 -1.29; O 163: -1.67 -2.47 -0.60; O 159: -0.68 3.12 0.48; Ga 25: 2.13 1.98 -1.43; O 166: 0.50 2.26 -2.27; O 143: 0.16 1.02 3.07; Zn 64: -1.13 2.28 2.19; O 72: 2.20 2.52 0.39; Ga 15: 0.94 -0.60 3.20; Zn 61: 1.56 -2.91 1.18; Ga 56: -1.03 -2.38 -2.36; Ga 40: -3.49 0.61 -0.21; O 100: -3.07 1.95 1.37", "about_this_form": ["This form came from a search for H on metal, which usually isn't the lowest at this charge: in r²SCAN a hydroxyl beside a metal–metal bond is often lower."], "atoms": [{"line": "O 1s of atom 137", "is": "the most changed O within 4 Å", "neighbours_(and_how_many_O_each_metal_has)": "Ga at 1.88 Å (4 O), Ga at 1.90 Å (3 O), Zn at 2.03 Å (4 O), Ga at 2.21 Å (5 O)", "from_the_defect_Å": 2.71, "in_the_perfect_film": "Ga at 1.81 Å (4 O), Ga at 1.83 Å (4 O), Zn at 1.94 Å (4 O)", "moved_from_there_Å": 0.8, "initial-state_shift_in_r²SCAN_eV": 0.67, "of_which_the_change_from_the_perfect_film_eV": 0.56, "shift_with_the_hole_eV": {"r²SCAN": 0.55, "LAK": 0.54, "HSE06": 0.56}}, {"line": "Ga 2p of atom 19", "is": "the nearest metal to an H on metal", "neighbours": "O at 1.86, 1.90 and 1.91 Å; H at 1.54 Å; nearest metal Zn at 3.09 Å", "from_the_defect_Å": 1.54, "in_the_perfect_film": "O at 1.81, 1.85, 1.87 and 1.87 Å; nearest metal Ga at 2.99 Å", "moved_from_there_Å": 1.1, "initial-state_shift_in_r²SCAN_eV": 0.22, "of_which_the_change_from_the_perfect_film_eV": -0.04, "shift_with_the_hole_eV": {"r²SCAN": 0.15, "LAK": 0.12, "HSE06": 0.13}}], "other_atoms_within_4_Å": {"columns": "the atom (and its neighbours), its distance from the defect in Å, its initial-state shift in r²SCAN, and the change in that from the perfect film, in eV", "rows": ["O 91 (Ga3) 2.56 0.53 -0.08", "Ga 17 (4 O) 2.72 -0.17 0.13", "O 78 (Ga3) 2.80 0.06 -0.26", "Ga 49 (4 O) 2.82 0.13 0.08", "O 77 (Ga2) 2.83 -0.95 0.03", "O 160 (Ga2Zn) 2.89 0.07 0.07", "O 92 (Ga3) 2.96 0.24 0.04", "O 163 (Ga3) 3.04 0.45 -0.20", "O 159 (Ga2Zn) 3.23 -0.37 0.12", "Ga 25 (4 O) 3.24 -0.09 0.09", "O 166 (Ga3) 3.24 0.09 0.07", "O 143 (Ga2Zn) 3.24 -0.28 -0.09", "Zn 64 (5 O) 3.35 0.25 0.07", "O 72 (Ga3) 3.37 0.45 0.08", "Ga 15 (4 O) 3.39 0.23 0.40", "Zn 61 (4 O) 3.50 0.36 0.20", "Ga 56 (4 O) 3.51 0.27 -0.11", "Ga 40 (5 O) 3.55 0.19 -0.05", "O 100 (Ga3Zn) 3.89 -0.10 0.07"]}, "initial-state_shifts_in_r²SCAN_of_the_cell's_102_O": {"mean_change_from_the_perfect_film_of_the_12_within_4_Å_eV": 0.03, "greatest_eV": {"here": 0.81, "at_the_same_sites_in_the_perfect_film": 0.77}, "number_over_+0.8_eV": {"here": 1, "at_the_same_sites_in_the_perfect_film": 0}}, "rough_addition_to_the_shifts_beside_the_defect_if_it_were_alone,_with_no_background_or_free_carriers,_as_a_point_charge_in_the_film's_calculated_static_permittivity_eV": -0.24, "mean_seconds_for_one_hole_on_16_vCPUs,_with_the_last_two_starting_from_r²SCAN's_orbitals": {"the start in PBEsol": 256, "r²SCAN": 268, "LAK": 302, "HSE06": 2879}, "run_times": ["r²SCAN ground state, with core levels and field gradients, in VASP, 2 runs (174 to 175 atoms): 496 to 599 s each on 16 vCPUs (AMD EPYC, Intel Xeon).", "single points with a core hole in r²SCAN, then LAK, then HSE06, in VASP, 2 runs (175 atoms): 3,461 to 3,950 s each on 16 vCPUs (AMD EPYC, Intel Xeon).", "LAK ground state, with core levels and field gradients, in VASP (175 atoms): 771 s on 16 vCPUs (AMD EPYC).", "HSE06 ground state, with core levels and field gradients, in VASP (175 atoms): 4,115 s on 16 vCPUs (AMD EPYC)."]}